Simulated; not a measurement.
{"formula": "CaPtGe2", "space_group": "Cmcm", "property": "plasma frequency and Fermi velocity", "method": {"name": "r²SCAN", "program": "The DFT code and BoltzTraP2 26.3.1", "known_error": "In our tests on 28 metals, its plasma frequencies missed the measured ones by 13% in the median and were mostly too high, most of all in the magnets Fe and FeSn, at 1.7 and 2.6 times the measured."}, "notes": ["BoltzTraP2 interpolated the bands from 308 irreducible k-points. The sums over the Fermi surface are at 300 K, without spin–orbit coupling. The plasma frequency is Drude's, unscreened. All electrons are taken to have one mean free path λ, which isn't calculated. Correlations that make electrons heavier are left out."], "structure": {"cell": {"a": 4.446, "b": 15.975, "c": 8.866}, "sites": [["Ca", "4a", 0, 0, 0], ["Ca", "4c", 0, 0.2012, 0.25], ["Pt", "8f", 0, 0.3511, 0.4993], ["Ge", "4c", 0, 0.4211, 0.25], ["Ge", "4c", 0, 0.5738, 0.25], ["Ge", "8f", 0, 0.1967, 0.6017]], "relaxed_in": "r²SCAN", "starting_structure": "a calculated one from the Open Quantum Materials Database"}, "values": {"plasma_frequency_eV": 3.75, "rms_fermi_velocity_1e5_m_per_s": 5.72, "resistivity_times_mean_free_path_1e-16_ohm_m2": 22.5, "lowest_plasma_frequency_eV": 2.97, "highest_plasma_frequency_eV": 4.58, "resistivity_times_mean_free_path_along_best_axis_1e-16_ohm_m2": 16.1, "resistivity_times_mean_free_path_along_worst_axis_1e-16_ohm_m2": 29.9}, "ground_state": {"method": "r²SCAN", "program": "dft", "energy_above_hull_meV_per_atom": 0, "magnetic_order": "none"}, "notes_on_the_results": {"notes": ["The plasma frequency is 4.58 eV along a, 3.51 along b and 2.97 along c, with a root mean square of 3.75. On their own k-mesh, these sums have 0.32 states per eV and atom at the Fermi level.", "The resistivity times λ is 16.1 × 10⁻¹⁶ Ω m² along a, 26.3 along b and 29.9 along c, with a harmonic mean of 22.5."]}, "run_times": {"this_property": ["r²SCAN single point with band energies, 5 runs (16 atoms, 160 k-points): from 21 s (bands at 144 k-points) to 35 s (bands at 308 k-points) on 16 vCPUs (AMD EPYC), summing to 2.4 min.", "BoltzTraP2, band interpolation and Boltzmann transport, 3 runs (16 atoms): from 6 s (9 bands, 64 irreducible k-points) to 8 s (8 bands, 308 irreducible k-points) on 4 vCPUs (Intel Xeon), summing to 21 s.", "Together these used 39 vCPU-minutes."]}}